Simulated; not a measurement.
{"formula": "Ba4AgAuO6", "space_group": "Cmcm", "property": "dielectric response", "method": {"name": "r²SCAN perturbation theory, at 0 K", "program": "dft", "known_error": "In our tests against measurements, in r²SCAN, electronic permittivities under 5, in transition metals' compounds, were typically 10% off (4 crystals), and static ones under 20 were 4% off (85, mostly measured at room temperature)."}, "notes": ["The indices and the reflectance, at normal incidence, hold well below the gap and above the vibrations, and the polarisability is by Clausius and Mossotti's relation. A single permittivity is a mean over directions, and the single index and the reflectance follow from the mean electronic permittivity. The principal indices are listed lowest first, and the birefringence is their spread.", "Tensors have x along a and y in the plane of a and b, and a Born tensor is that of the atom at its site's listed position, with a row for each direction of the field. An element's sites are numbered in the structure's order.", "The listed frequencies are harmonic, at Γ and transverse, with each degenerate set given once. Stability away from Γ wasn't calculated.", "The values leave out spin–orbit coupling.", "The remaining notes are on the crystal's structure and ground state.", "r²SCAN puts Cu's and Ag's filled d levels too high, so such a compound's gap is typically 0.8 to 1.5 eV too narrow, and can close."], "caution": "Some of these results are doubtful; see the notes after them.", "values": {"static_permittivity": 16.5, "electronic_permittivity": 4.96, "ionic_permittivity": 11.5, "refractive_index": 2.23, "principal_refractive_indices": [2.186, 2.246, 2.251], "birefringence": 0.065, "reflectance_below_the_gap": 0.145, "electronic_polarisability_Å3_per_formula_unit": 29.9, "static_permittivity_tensor": [[12.4, 0, 0], [0, 16.6, 0], [0, 0, 20.5]], "electronic_permittivity_tensor": [[5.07, 0, 0], [0, 5.04, 0], [0, 0, 4.78]], "born_charges_e": [{"site": "Ag", "mean": 0.7, "tensor": [[1.42, 0, 0], [0, 0.41, 0], [0, 0, 0.27]]}, {"site": "Ba1", "mean": 2.83, "tensor": [[3.02, 0, 0], [0, 2.82, 0.53], [0, -0.07, 2.64]]}, {"site": "Ba2", "mean": 2.73, "tensor": [[2.91, 0.11, 0], [-0.03, 2.58, 0], [0, 0, 2.7]]}, {"site": "Au", "mean": 1.51, "tensor": [[2.25, 0, 0], [0, 1.41, -1.37], [0, -1.48, 0.86]]}, {"site": "O1", "mean": -2.13, "tensor": [[-3.18, 0, 0], [0, -1.58, -0.18], [0, -0.04, -1.63]]}, {"site": "O2", "mean": -2.13, "tensor": [[-1.61, 0, 0], [0, -2.56, -0.27], [0, -0.76, -2.22]]}, {"site": "O3", "mean": -2.4, "tensor": [[-2.97, -0.17, 0], [-0.04, -2.17, 0], [0, 0, -2.05]]}], "infrared_active_frequencies_cm-1": [51, 75, 84, 85, 90, 99, 103, 104, 105, 110, 129, 132, 132, 145, 147, 197, 207, 208, 260, 261, 287, 303, 303, 338, 364, 433, 452, 505, 552, 584], "permittivity_that_each_adds": [0.02, 0.18, 0.03, 3.34, 0.02, 0.11, 0.04, 0.22, 1.93, 0.01, 0.53, 0.0, 0.03, 0.04, 0.88, 1.06, 1.17, 0.02, 0.0, 0.0, 0.23, 0.1, 0.36, 0.03, 0.24, 0.0, 0.39, 0.32, 0.11, 0.11], "other_optical_frequencies_cm-1": [55, 63, 63, 70, 71, 88, 91, 91, 92, 109, 109, 115, 116, 124, 125, 139, 139, 145, 154, 174, 191, 199, 199, 204, 217, 218, 227, 276, 309, 313, 334, 357, 428, 454, 504, 531, 534, 557, 562], "highest_polar_longitudinal_frequency_cm-1": 607}, "structure": {"cell": {"a": 13.258, "b": 5.807, "c": 11.431}, "sites": [["Ag", "4c", 0, 0.4052, 0.25], ["Ba", "8e", 0.3536, 0, 0], ["Ba", "8g", 0.1457, 0.9338, 0.25], ["Au", "4a", 0, 0, 0], ["O", "8e", 0.1538, 0, 0], ["O", "8f", 0, 0.27, 0.6089], ["O", "8g", 0.1598, 0.4022, 0.25]], "relaxed_in": "r²SCAN", "starting_structure": "a measured one from the Crystallography Open Database"}, "ground_state": {"method": "r²SCAN", "program": "dft", "energy_above_hull_meV_per_atom": 0, "magnetic_order": "none"}, "notes_on_the_results": {"notes": ["The k-mesh may be coarse for the vibrations. It wasn't refined further, since a small error in their forces would change the static permittivity by under 4%.", "Of the 11.5 that the ions add to the mean permittivity, 3.34 comes from the vibration at 85 cm⁻¹ (kinetic energy 51% Ba, 19% Ag, 16% Au and 15% O), 1.93 from that at 105 cm⁻¹ (42% Ba, 27% Au and 23% Ag) and 1.17 from that at 207 cm⁻¹ (90% O). The lowest vibration that adds 0.1 or more is at 75 cm⁻¹ (50% Ba, 30% Au and 17% Ag), and adds 0.18. The polar vibrations' mean frequency, weighted by what each adds and taken over inverse squares, is 116 cm⁻¹.", "The lowest optical vibration's kinetic energy is 49% Ba and 40% Au, and the highest one's 88% O and 11% Au.", "The structure's symmetry forbids piezoelectricity."]}, "run_times": {"this_property": ["r²SCAN DFPT Γ-point phonons, permittivity and Born charges with their ground state (24 atoms, 40 k-points, further k-points of its own for the field's response): 8.4 min on 16 vCPUs (Intel Xeon)."]}}